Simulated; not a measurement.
{"formula": "SrZnB2O5", "space_group": "C2", "property": "Pockels effect", "method": {"name": "r²SCAN perturbation theory for χ⁽²⁾, the Raman tensors, the Born charges and the vibrations at Γ, in a clamped cell at 0 K and at low optical frequency", "program": "The DFT code, with our own scripts for combining those by Veithen, Gonze and Ghosez's formula", "known_error": "In our tests on ten bulk crystals with gaps over 1.5 eV in r²SCAN, a main entry was typically 16% from the measured one and 0.6 to 1.3 times it, but three or four times off against films of AlN and GaN, and other entries were rougher."}, "notes": ["r is in Voigt's notation, with x along a, y along b and z normal to both. Symmetry gives the entries that aren't listed, and all change sign in the inverted crystal.", "Each largest value is over all polarisations of the light and directions of the field. The field's sense, which isn't given, is the one that makes r positive, and its parts' signs follow that.", "A field E changes the refractive index n by −n³rE/2.", "The electrons' and the ions' parts are given for the six largest entries only.", "r²SCAN can make the gap of an oxide of Zn far too narrow and the electrons' response too large, as in our tests it made ZnO's d₃₃ three times what Zu et al. (arXiv:2304.14532) measured.", "The remaining notes are on the crystal's structure and ground state.", "The gap in r²SCAN is typically 20 to 30% too narrow, by our tests."], "values": {"largest_r_pm_per_V": 2.25, "largest_n3r_pm_per_V": 11.1, "largest_n3r_over_the_permittivity_along_the_field_pm_per_V": 1.28, "of_the_largest_r": {"light_polarised": "at θ = 47° from z and φ = 180° from x", "field": "along b", "electrons_part_pm_per_V": 1.02, "ions_part_pm_per_V": 1.23, "clamped_permittivity_along_the_field": 9.02, "vibrations_that_give_most": [{"frequency_cm-1": 108, "part_pm_per_V": 1.02, "kinetic_energy": "60% on Sr, 26% on Zn and 12% on O"}, {"frequency_cm-1": 407, "part_pm_per_V": 0.41, "kinetic_energy": "81% on O"}, {"frequency_cm-1": 234, "part_pm_per_V": 0.28, "kinetic_energy": "60% on O and 28% on Zn"}]}, "of_the_largest_n3r_over_the_permittivity": {"light_polarised": "at θ = 56° from z and φ = 143° from x", "field": "at θ = 61° from z and φ = 134° from x", "refractive_index": 1.71, "r_pm_per_V": 2.14, "electrons_part_pm_per_V": 1.07, "ions_part_pm_per_V": 1.06, "clamped_permittivity_along_the_field": 8.35, "vibrations_that_give_most": [{"frequency_cm-1": 108, "part_pm_per_V": 0.51, "kinetic_energy": "60% on Sr, 26% on Zn and 12% on O"}, {"frequency_cm-1": 148, "part_pm_per_V": 0.25, "kinetic_energy": "50% on O, 31% on Sr and 12% on B"}]}, "r_pm_per_V": {"r41": 1.29, "r52": 1.22, "r12": -1.12, "r32": -0.92, "r63": 0.84, "r61": -0.8, "r22": 0.57, "r43": -0.5}, "electrons_parts_pm_per_V": {"r41": 0.51, "r52": 0.52, "r12": -0.62, "r32": -0.37, "r63": 0.47, "r61": -0.62}, "ions_parts_pm_per_V": {"r41": 0.77, "r52": 0.71, "r12": -0.51, "r32": -0.55, "r63": 0.37, "r61": -0.18}, "refractive_indices_for_light_polarised": {"at θ = 13° from z and φ = 0° from x": 1.623, "at θ = 77° from z and φ = 180° from x": 1.725, "along b": 1.739}}, "structure": {"cell": {"a": 6.214, "b": 9.062, "c": 3.816, "beta": 98.05}, "sites": [["Sr", "2a", 0, 0, 0], ["Zn", "2b", 0, 0.4157, 0.5], ["B", "4c", 0.1789, 0.7046, 0.3702], ["O", "2b", 0, 0.7716, 0.5], ["O", "4c", 0.1991, 0.2922, 0.8123], ["O", "4c", 0.226, 0.5591, 0.4235]], "relaxed_in": "r²SCAN", "starting_structure": "a calculated one, made by putting other elements into a structure from the Materials Project or the Crystallography Open Database and relaxing it with the learned potential PET-OMat"}, "ground_state": {"method": "r²SCAN", "program": "dft", "energy_above_hull_meV_per_atom": 23, "magnetic_order": "none"}, "notes_on_the_results": {"notes": ["The electrons' response keeps r²SCAN's own gap, which is about 4.3 eV on its k-mesh, though a mesh can miss the band edges. The cell is clamped, as above its acoustic resonances, so the part that a piezoelectric strain adds is left out.", "The product n³r is largest for about the same light and field as r."]}, "run_times": {"this_property": ["r²SCAN DFPT Raman tensors and χ⁽²⁾ with their ground state (9 atoms, 36 k-points, 96-point k-mesh for the density and further k-points of its own for the field's response): 49 s on 16 vCPUs (Intel Xeon).", "r²SCAN DFPT Γ-point phonons, permittivity and Born charges with their ground state (9 atoms, 96 k-points, further k-points of its own for the field's response): 58 s on 4 vCPUs (Intel Xeon).", "Together these used 17 vCPU-minutes."]}}